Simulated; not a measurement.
{"what": "The passage of one Li atom through monolayer 1H-MoS₂ with two S vacancies, one in each face and as close as they can be, at 6% biaxial tension.", "series": ["Metals through monolayer 1H-MoS₂ with two S vacancies, one in each face and as close as they can be, at 6% biaxial tension (the metal changes)", "Li through monolayer 1H-MoS₂ with two S vacancies, one in each face and as close as they can be, under biaxial tension (the strain changes)"], "method": "Plane-wave PAW DFT in our DFT code, with a smooth cutoff about 450 eV, Gaussian smearing of 0.01 eV, a dipole correction and a search for lower electronic states at each minimum and top. Structures, and every value that names no other method, are from r²SCAN+rVV10 on Γ alone, at its own lattice constant. The values of HSE06+rVV10, rev-vdW-DF2, RPBE are single points at those structures, and not their own minima or saddles. HSE06's rVV10 has our DFT code's own fitted damping. RPBE has no dispersion. Each value under energies includes the change that r²SCAN+rVV10 gave on a Γ-centred 3×3 k-mesh. The periodic cell is neutral, with one guest, and the sheet free-standing, with no substrate, metal film or field. Energies are static, with no zero-point or thermal terms, and with collinear spin and no spin–orbit coupling.", "search": "The learned potential PET-MAD-S 1.6 proposed the structures: it dropped the atom on up to ten spots of each face (or of one, where they're alike) and put it at 16 random places in the sheet, all within 2.5 Å of the defect's middle, and relaxed 15 ways through, of which 3 had their minima relaxed in DFT. The minima and tops given here were then relaxed in r²SCAN+rVV10, with every atom free and the cell fixed, the tops by a climbing elastic band. The atom was also dropped into the widest channel in r²SCAN+rVV10 itself. The path is the lowest over all those hops, which may be joined through copies by symmetry. Hops that looked far lower than the highest weren't climbed. No path was tried on which the atom stays behind in place of one of the sheet's, so a lower route may exist. The landings and the path were chosen on the coarser k-mesh. In choosing the deepest minimum, one more within 0.15 eV of the lowest was also compared on the finer one.", "lab_check": "The barriers are unchecked, as we found no measured one for a metal's passage through a known opening. Against related measurements, mostly on supported sheets or bulk crystals, r²SCAN+rVV10 missed two of our marks. Taking a top under the free atom's energy plus 0.3 eV as passable, it gave 4 of 5 reported outcomes (3 of them inferred with DFT's help), but not the only one that was blocked, Au at bilayer silica. For K on graphene it gave a binding 46% (0.46 eV) stronger, and a height just over 7% lower, than those on graphite, against marks of 25% and 7%. It met our marks on 6 bond lengths in graphene's holes (1.2% off on average; 4 are EXAFS fits of N-doped carbon powders) and on adatoms' sites and magnetism (5 of 6 right, but not Co's site).", "known_errors": "The search can miss a lower path or minimum. A second one, with other random starts and twice the effort, moved 5 of 58 random cases' barriers by over 0.1 eV: one down by 0.4 eV (53%), and four up by 8 to 14%. Another learned potential led DFT to a barrier over 0.1 eV lower in 2 of 27 (by 4 to 5%), and to such a deeper minimum in 1 of 28 (by 7% of its binding). Cells about twice as large moved 10 barriers by 0.05 eV on average (1.5% of their mean, but 45% of the smallest), and their binding energies by up to 7%, though the cases that depend most on the k-mesh weren't among them. In 4 cases VASP, on the same structures, differed by up to 0.02 eV in the barrier (at most 8%) and up to 0.13 eV in the binding energy (29% of that one).", "definitions": "A minimum counts if the guest has pulled none of the sheet's atoms from its place and lies within 3.3 Å of the defect's axis, or else only where no other was found. A landing is the lowest such one that an atom dropped from that side relaxed into, which can lie within the sheet, or at which the proposed paths stopped at over 2.1 Å from the middle on that side, if the way from there has the same top. A barrier is the path's top over that landing, so it leaves out the energy to get away again afterwards. The binding energy is the free atom's and the empty sheet's, less that of the deepest minimum that counts, which needn't lie on the path. A height is over the sheet's middle plane, as that lies about the atom. The solid metal is bcc Li.", "empty_sheet": {"cell": "Mo27S52", "unstrained_lattice_constant_A": 3.172, "faces_are_alike": true, "widest_straight_channel_radius_to_the_nuclei_A": 1.88, "cell_moment_muB": {"r²SCAN+rVV10": 0.0, "HSE06+rVV10": 0.0, "rev-vdW-DF2": 0.0, "RPBE": 0.0}, "highest_filled_and_lowest_empty_level_from_the_upper_vacuum_eV": {"r²SCAN+rVV10": [-5.77, -5.45], "HSE06+rVV10": [-6.1, -5.48]}, "about": "This is the lowest form that was found from starts near the plain cut. One whose atoms have hopped to other sites could be lower.", "largest_move_as_the_opening_relaxed_A": 0.12}, "free_atom_moment_muB": {"r²SCAN+rVV10": 1.0, "HSE06+rVV10": 1.0, "rev-vdW-DF2": 1.0, "RPBE": 1.0}, "energies": {"barrier_from_above_eV": {"r²SCAN+rVV10": 1.17, "HSE06+rVV10": 0.0, "rev-vdW-DF2": 1.69, "RPBE": 1.83}, "binding_energy_eV": {"r²SCAN+rVV10": 3.14, "HSE06+rVV10": 3.44, "rev-vdW-DF2": 2.78, "RPBE": 2.53}, "top_over_the_free_atom_eV": {"r²SCAN+rVV10": -1.97, "HSE06+rVV10": -3.44, "rev-vdW-DF2": -1.08, "RPBE": -0.7}, "deepest_minimum_over_the_solid_metal_eV": {"r²SCAN+rVV10": -1.52}, "top_over_the_solid_metal_eV": {"r²SCAN+rVV10": -0.35}, "deepest_minimum_over_an_adatom_on_the_perfect_sheet_eV": {"r²SCAN+rVV10": -0.33, "HSE06+rVV10": -0.45, "rev-vdW-DF2": -0.23, "RPBE": -0.29}, "top_over_an_adatom_on_the_perfect_sheet_eV": {"r²SCAN+rVV10": 0.84, "HSE06+rVV10": -0.45, "rev-vdW-DF2": 1.46, "RPBE": 1.54}}, "agreement": {"barrier_from_above": "The 4 functionals span 1.83 eV (156% of r²SCAN+rVV10's value), and agree on the sign.", "binding_energy": "The 4 functionals span 0.91 eV (29% of r²SCAN+rVV10's value), and agree on the sign.", "top_over_the_free_atom": "The 4 functionals span 2.74 eV (139% of r²SCAN+rVV10's value), and agree on the sign."}, "landing_from_above": {"height_A": 2.47, "nearest_neighbours_A": {"S": [2.49, 2.49], "Mo": [3.04, 3.04]}, "guest_hirshfeld_moment_muB": 0.01, "guest_bader_charge_e": 0.91, "largest_move_of_a_sheet_atom_A": 0.11, "cell_moment_muB": {"r²SCAN+rVV10": 1.0, "HSE06+rVV10": 1.0, "rev-vdW-DF2": 1.0, "RPBE": 1.0}, "highest_filled_and_lowest_empty_level_from_the_upper_vacuum_eV": {"r²SCAN+rVV10": [-5.46, -5.0], "HSE06+rVV10": [-5.81, -4.96]}}, "top_of_the_path": {"height_A": 0.0, "nearest_neighbours_A": {"Mo": [2.69, 2.69, 2.99]}, "guest_hirshfeld_moment_muB": 0.09, "guest_bader_charge_e": 0.86, "sheet_bonds_made": ["Mo–S from 4.25 to 2.56 Å", "Mo–S from 4.25 to 2.56 Å"], "largest_move_of_a_sheet_atom_A": 1.67, "cell_moment_muB": {"r²SCAN+rVV10": 1.0, "HSE06+rVV10": 1.0, "rev-vdW-DF2": 1.0, "RPBE": 1.0}, "highest_filled_and_lowest_empty_level_from_the_upper_vacuum_eV": {"r²SCAN+rVV10": [-5.86, -5.71], "HSE06+rVV10": [-6.2, -5.54]}, "energy_of_bending_the_sheet_alone_eV": 0.65}, "path": {"about": "From above to below, in r²SCAN+rVV10, without the finer mesh. Energies count from the landing from above, and the images' include the smearing's entropy.", "steps": [{"minimum_eV": 0.0, "height_A": 2.47, "nearest_neighbours_A": {"S": [2.49, 2.49], "Mo": [3.04, 3.04]}}, {"hop": "climbed", "top_eV": 1.14, "images_height_A": [2.47, 2.41, 2.47, 2.02, 1.99, 1.15, 0.0, -1.2, -2.02], "images_eV": [0.0, 0.1, -0.01, 0.47, 0.65, 0.79, 1.15, 0.77, 0.59], "images_cell_moment_muB": [1.0, 1.0, 1.0, 1.0, 1.0, 1.0, 1.0, 1.0, 1.0], "its_dips_relaxed": [{"minimum_eV": -0.01, "height_A": 2.48, "nearest_neighbours_A": {"S": [2.46, 2.47], "Mo": [3.03, 3.04]}}]}, {"minimum_eV": 0.59, "height_A": -2.02, "nearest_neighbours_A": {"S": [2.44, 2.48], "Mo": [3.03]}}, {"hop": "climbed", "top_eV": 1.05, "images_height_A": [-2.02, -1.84, -1.84, -2.07, -2.07, -2.38, -2.62, -2.47, -2.47], "images_eV": [0.59, 0.65, 0.65, 0.81, 1.05, 0.15, 0.05, 0.05, 0.0], "images_cell_moment_muB": [1.0, 1.0, 1.0, 1.0, 1.0, 1.0, 1.0, 1.0, 1.0]}, {"minimum_eV": 0.0, "height_A": -2.47, "nearest_neighbours_A": {"S": [2.49, 2.49], "Mo": [3.04, 3.04]}}], "crosses_this_far_from_the_axis_A": 1.2, "higher_paths_tops_eV": [2.82]}, "structures": {"about": "Cartesian positions in Å, from r²SCAN+rVV10, of the guest and of 24 of the sheet's atoms about its way.", "cell": [[15.132, 8.737, 0.0], [-15.132, 8.737, 0.0], [0.0, 0.0, 17.0]], "empty": ["Mo 3.30 -1.90 0.00", "Mo 1.60 0.91 0.00", "S 3.27 0.02 1.50", "S 3.27 0.02 -1.50", "Mo -1.61 0.93 0.00", "Mo -3.36 3.86 0.00", "S -1.65 2.82 1.50", "S -1.65 2.82 -1.50", "Mo 0.00 3.81 0.00", "S 1.65 2.81 1.50", "S 1.65 2.81 -1.50", "Mo -1.66 -4.83 0.00", "Mo -3.30 -1.90 0.00", "S -1.61 -2.84 1.50", "S -1.61 -2.84 -1.50", "Mo 1.66 -4.83 0.00", "Mo 0.01 -1.84 0.00", "S 1.62 -2.84 1.50", "S 1.62 -2.84 -1.50", "S -5.01 -2.89 1.49", "S -5.01 -2.89 -1.49", "Mo -5.02 0.98 0.00", "S -3.27 0.02 1.50", "S -3.27 0.02 -1.50"], "landing_from_above": ["Li -1.07 -0.62 2.46", "Mo 3.34 -1.92 -0.01", "Mo 1.61 0.93 0.03", "S 3.29 0.00 1.51", "S 3.28 0.01 -1.49", "Mo -1.63 1.02 -0.04", "Mo -3.36 3.89 -0.01", "S -1.66 2.88 1.49", "S -1.66 2.90 -1.53", "Mo 0.00 3.85 -0.01", "S 1.64 2.85 1.51", "S 1.65 2.83 -1.49", "Mo -1.66 -4.85 0.01", "Mo -3.35 -1.93 0.00", "S -1.62 -2.85 1.49", "S -1.65 -2.87 -1.49", "Mo 1.69 -4.85 -0.01", "Mo 0.06 -1.92 -0.04", "S 1.66 -2.88 1.49", "S 1.68 -2.89 -1.53", "S -5.03 -2.91 1.50", "S -5.04 -2.91 -1.50", "Mo -5.03 0.99 0.01", "S -3.28 0.02 1.49", "S -3.31 0.01 -1.49"], "top_of_the_path": ["Li -0.69 -0.94 0.00", "Mo 3.49 -2.01 0.00", "Mo 1.97 1.20 0.00", "S 3.42 -0.07 1.51", "S 3.42 -0.07 -1.51", "Mo -2.13 1.33 0.00", "Mo -3.35 4.07 0.00", "S -1.72 3.12 1.54", "S -1.72 3.12 -1.54", "Mo -0.02 3.98 0.00", "S 1.66 3.04 1.53", "S 1.66 3.04 -1.53", "Mo -2.04 -4.92 0.00", "Mo -3.52 -1.91 0.00", "S -1.79 -2.93 1.49", "S -1.79 -2.93 -1.49", "Mo 2.13 -5.05 0.00", "Mo 0.11 -3.51 0.00", "S 1.95 -3.14 1.53", "S 1.95 -3.14 -1.53", "S -5.16 -2.93 1.49", "S -5.16 -2.93 -1.49", "Mo -5.14 0.95 0.00", "S -3.51 0.00 1.52", "S -3.51 0.00 -1.52"]}, "run_times": ["relaxation with r²SCAN+rVV10 in our DFT code (3 atoms): 6 s on 8 vCPUs (AMD EPYC).", "starting structures, relaxed by the learned potential PET-MAD-S 1.6 (79 atoms): 60 s on 4 vCPUs (AMD EPYC).", "r²SCAN+rVV10 relaxations in our DFT code, with searches for lower electronic states, 24 runs (79 to 80 atoms): 192 to 1,759 s each on 16 vCPUs (AMD EPYC, AMD EPYC 9755, Intel Xeon).", "a search for resting places and paths, by the learned potential PET-MAD-S 1.6 (80 atoms): 775 s on 8 vCPUs (AMD EPYC).", "r²SCAN+rVV10 climbing elastic band in our DFT code, with a search for lower electronic states at its top, 6 runs (80 atoms): 1,442 to 4,722 s each on 16 vCPUs (AMD EPYC, AMD EPYC 9755, Intel Xeon).", "single points in our DFT code, with searches for lower electronic states, by r²SCAN+rVV10, rev-vdW-DF2, RPBE, 5 runs (1 to 80 atoms): 48 to 3,516 s each on 16 vCPUs (AMD EPYC, AMD EPYC 9755, Intel Xeon).", "HSE06+rVV10 single point in our DFT code, started from r²SCAN+rVV10's, with searches for lower electronic states, 2 runs (80 atoms): 57 to 87 s each on one H100.", "single points in our DFT code, with searches for lower electronic states, by r²SCAN+rVV10 (79 atoms): 410 s on 16 vCPUs (AMD EPYC).", "HSE06+rVV10 single point in our DFT code, started from r²SCAN+rVV10's, with searches for lower electronic states, 2 runs (1 to 79 atoms): 12 to 69 s each on one H200.", "r²SCAN+rVV10 relaxation of the solid metal in our DFT code (1 atoms): 15 s on 8 vCPUs (AMD EPYC)."]}